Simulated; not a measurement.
{"material": "amorphous Ge₂₄Sb₁₃Te₆₃", "nominal_atomic_percent": {"Ge": 24.0, "Sb": 13.0, "Te": 63.0}, "how_its_cells_were_made": "A learned potential (a NEP) cooled 6 melts of about 101 atoms (starting temperature 1200 K) at 0.7 K/ps, under 0.3 GPa, and another, PET-MAD, annealed them. VASP, in r²SCAN+rVV10 without spin, then relaxed each glass's atoms and volume at 0 K. The melts were cooled under a load, which was chosen to bring six trial glasses near their measured densities. So fast a quench leaves more disorder than a real glass has, and the composition may really crystallise or unmix.", "cell": "Number 2 of 4. One cell's values scatter about the glass's.", "atoms_in_the_cell": {"Ge": 24, "Sb": 12, "Te": 62}, "structure": {"method": "A learned potential's quench, last relaxed in r²SCAN+rVV10 by our DFT code.", "cubic_cell_side_angstrom": 14.8, "positions_angstrom": {"Ge": [[11.15, 4.15, 4.05], [5.43, 6.94, 14.12], [13.08, 0.92, 1.0], [7.45, 0.01, 11.33], [6.5, 5.8, 2.89], [9.51, 2.39, 7.44], [10.67, 14.62, 12.77], [6.39, 3.51, 10.69], [14.57, 11.01, 9.98], [8.57, 12.44, 6.77], [0.97, 8.07, 5.74], [1.8, 1.11, 0.45], [10.44, 8.27, 10.22], [11.2, 6.02, 7.0], [1.34, 0.17, 7.34], [11.55, 9.86, 6.73], [1.09, 11.6, 5.13], [0.08, 12.77, 1.86], [8.75, 14.21, 3.44], [3.16, 0.78, 4.3], [3.44, 12.08, 11.54], [8.36, 11.87, 0.23], [5.32, 1.18, 7.55], [6.62, 7.31, 10.54]], "Sb": [[13.52, 2.81, 8.06], [0.03, 7.3, 11.57], [5.52, 2.71, 0.52], [12.1, 9.27, 14.19], [0.03, 3.67, 13.2], [11.89, 13.94, 8.86], [12.75, 5.5, 0.36], [9.58, 2.84, 0.88], [7.7, 8.65, 7.18], [8.64, 10.25, 3.68], [1.1, 8.55, 0.83], [4.29, 8.68, 4.17]], "Te": [[6.78, 3.48, 8.1], [12.83, 12.47, 11.57], [9.98, 8.05, 5.11], [1.46, 6.17, 13.78], [8.67, 6.41, 9.1], [3.53, 9.57, 12.38], [12.57, 11.45, 1.73], [14.07, 14.19, 3.93], [10.7, 10.85, 12.24], [8.14, 0.02, 13.89], [7.22, 4.89, 14.44], [0.36, 4.51, 10.5], [13.64, 12.08, 7.63], [9.0, 4.29, 5.46], [2.01, 11.13, 2.46], [6.42, 10.84, 13.3], [2.68, 9.84, 6.59], [4.95, 2.49, 5.14], [10.51, 12.19, 4.83], [2.09, 6.89, 3.66], [11.26, 4.15, 9.06], [0.75, 1.71, 4.98], [4.1, 4.59, 2.06], [3.35, 13.59, 5.93], [5.76, 6.69, 5.51], [2.68, 4.22, 6.33], [11.55, 6.66, 12.87], [11.98, 0.94, 6.48], [11.88, 2.14, 13.62], [0.76, 6.23, 7.58], [6.5, 10.98, 5.8], [7.41, 2.05, 2.58], [13.58, 0.93, 10.21], [2.45, 2.25, 12.99], [7.24, 12.63, 9.89], [5.61, 9.19, 9.14], [7.76, 0.05, 5.94], [13.22, 5.01, 5.35], [11.22, 1.72, 2.98], [4.57, 12.81, 9.31], [2.79, 2.34, 8.43], [6.0, 8.25, 1.74], [0.22, 2.83, 1.6], [4.74, 5.5, 11.0], [13.39, 7.73, 2.0], [7.64, 8.1, 12.86], [9.58, 10.44, 8.74], [13.78, 9.51, 4.87], [6.87, 12.53, 2.41], [4.6, 13.19, 13.56], [12.57, 7.97, 8.55], [0.06, 9.92, 13.3], [10.79, 13.4, 0.73], [5.2, 1.29, 11.37], [2.39, 8.23, 10.17], [10.34, 5.58, 1.95], [1.31, 13.23, 10.59], [8.64, 3.57, 12.05], [9.54, 1.32, 10.42], [3.75, 0.05, 1.86], [0.38, 13.92, 14.32], [9.5, 9.44, 0.99]]}}, "density": {"method": "The volume that VASP's r²SCAN+rVV10 gave after the learned potential's quench.", "known_error": "It was about 4% under the measured density in 32 chalcogenide glasses and films.", "g_per_cm3": 5.69}, "thermal_conductivity": {"method": "Calculated by the harmonic theory of Allen and Feldman, in r²SCAN+rVV10 without spin, by our plane-wave PAW DFT code. That relaxed the cell's atoms again at its volume, to 0.003 eV/Å, and found its force constants by perturbation theory, at 300 eV and Γ. They were interpolated to 4×4×4 wavevectors. The long-ranged forces of the Born charges are left out in this cell, where the filled and empty levels at that k-point, which may be a defect's, lie within 0.5 eV, and the levels there are smeared by 0.05 eV. A mode's diffusivity sums its couplings to the others by the heat flux, and we gave that sum's delta function a Gaussian's standard deviation of 0.29 meV, which is four spacings of the lower half of the modes. The modes have Bose–Einstein statistics, and the structure is frozen at every temperature. Anharmonicity, the long free paths of sound waves, any electrons' heat and a film's interfaces are left out.", "known_error": "It usually reads low, and it failed its check on changes. For about 35 chalcogenide glasses and films at room temperature, it gave a median of about 0.75 of the measured value, and 0.6 to 1.15 for eight in ten. Most bulk selenides read about 0.7, as did Ge₂Sb₂Te₅, the best-measured film, while one laboratory's films and two Te-rich glasses mostly read high. It followed the changes among bulk Ge–Ga–Se glasses, but among like tellurides it did worse than assuming none. Other temperatures are unchecked, and many such glasses soften or crystallise below 600 K.", "at_300_k_w_per_m_k": 0.154, "along_x_y_and_z_at_300_k_w_per_m_k": [0.138, 0.164, 0.161], "by_temperature_w_per_m_k": {"100 K": 0.145, "150 K": 0.151, "200 K": 0.153, "250 K": 0.154, "300 K": 0.154, "400 K": 0.155, "500 K": 0.155, "600 K": 0.155}}, "notes_on_the_results": {"remarks": ["2 of the 6 melts ended with crystallites or stacked layers, and are left out."]}, "run_times": ["r²SCAN+rVV10 relaxation, perturbation theory and Allen–Feldman sums in our DFT code (98 atoms): 1,081 s on 16 vCPUs (AMD EPYC)."]}